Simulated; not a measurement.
{"formula": "MgSiAsP", "space_group": "Cc", "property": "point defect", "of": {"defect": "Li on Mg's site"}, "method": {"name": "r²SCAN supercell at one k-point, searched from several starting structures in PBEsol, corrected for its size, and set against HSE06's band edges", "program": "VASP 6.6.1, with our DFT code for the band edges and the permittivity, and pydefect 0.10.1 for the correction", "known_error": "Twenty-four acceptors' levels were 0.26 eV from measured ones on average, and mostly too deep; formation energies were 0.5 eV off for Schottky and Frenkel pairs, nearly all in halides, and a like calculation of neutral oxygen vacancies was 0.8 eV off."}, "notes": ["Charges from +3 to −1 were calculated, in a supercell of 48 atoms whose images lie 10.5 Å apart. There, at one mean-value k-point, away from Γ, VASP relaxed 13 defect structures with PBEsol, and then, with r²SCAN, the best at each charge that the defect held. A relaxation stops, often at its first step in the second functional, once it is predicted to gain under 4 meV more in the first or 8 meV in the second, and that gain is counted. One that runs out of steps may have up to 50 meV left. The size correction (after Kumagai and Oba) uses a static permittivity of 10.4 to 10.7 by axis.", "Only the nearest neighbours are listed, so longer bonds may be left out.", "The remaining notes are on the crystal's structure and ground state.", "The gap in r²SCAN is typically 20 to 30% too narrow, by our tests."], "caution": "Some of these results are doubtful; see the notes after them.", "structure": {"cell": {"a": 8.232, "b": 8.232, "c": 6.594, "beta": 127.78}, "sites": [["Mg", "4a", 0, 0.1317, 0], ["Si", "4a", 0.0118, 0.3802, 0.4996], ["As", "4a", 0.1519, 0.1429, 0.7494], ["P", "4a", 0.1127, 0.3969, 0.2502]], "relaxed_in": "r²SCAN", "starting_structure": "a calculated one from the Open Quantum Materials Database"}, "values": {"stable_charges": null, "transition_levels": null, "formation_energy_with_fermi_level_at_valence_band_top_eV": null, "formation_energy_with_fermi_level_in_mid_gap_eV": null}, "ground_state": {"method": "r²SCAN", "program": "our DFT code", "energy_above_hull_meV_per_atom": 2, "magnetic_order": "none"}, "notes_on_the_results": {"notes": ["The band edges are HSE06's, by our DFT code, 1.9 eV apart. Aligned by the mean electrostatic potential, HSE06's valence-band top lies 0.26 eV below r²SCAN's, and its conduction-band bottom 0.07 eV above r²SCAN's, whose gap is 1.53 eV with the supercell's settings. Unless it is said below, a deep level stays put while those edges move, so its depth changes by that edge's shift.", "The defect's levels aren't settled, since at a charge of +3 the whole cell rearranged. Started from the same rearrangement, the perfect supercell gains nothing that matters in PBEsol, so the rearrangement is the defect's own, and reaches too far for this cell.", "The study goes on without counting those runs of the defect, so none of the numbers below is settled. That leaves no calculated state at a charge of +3, though one there may be stable. It may lie far lower, so any formation energy below may be far too high, and any charge beyond those that were calculated is a guess. As the Fermi level rises through the gap, the defect's charge goes from 0 to −1. (0/−1) lies 0.15 eV above the valence-band top and 1.72 eV below the conduction-band bottom. At a charge of 0 the hole has a wide orbital made of the band's own states, so that hole's energy is counted from the valence-band top, and moves with it from r²SCAN to HSE06.", "At a charge of −1, it has 2 P at 2.46 Å and 2 As at 2.54 Å, where Mg had 2 P at 2.55 Å and 2 As at 2.62 Å. At a charge of 0, with one unpaired electron and 51% of the atoms' spin on two As, it has 2 P at 2.46 to 2.48 Å and 2 As at 2.57 to 2.66 Å, where Mg had 2 P at 2.55 Å and 2 As at 2.62 Å.", "Formation energy, not settled: 0.57 eV with the Fermi level in mid-gap (1.35 eV at the valence-band top and −0.37 eV at the conduction-band bottom), under the conditions of growth that favour the defect most, with chemical potentials, counted from the elements at 0 K, of −1.25 eV for Li and −1.35 eV for Mg, in equilibrium with solid MgSiP₂ from the Materials Project, solid SiAs (structure by analogy), solid SiAs₂ from the Materials Project and solid LiMgAs from the Materials Project. Where the energy is below zero, the defect would form until it had moved the Fermi level. These energies put the crystal 2 meV per atom above its competing phases of other formulas, which is within the functional's error, so it is taken as level with them, which narrows the chemical potentials' range or fixes them.", "At a charge of +3 at least one starting structure didn't settle, or rearranged the whole cell, and is left out."]}, "run_times": {"this_property": ["Our DFT code, r²SCAN single point (8 atoms, 60 k-points): 7 s on 4 vCPUs (AMD EPYC).", "Our DFT code, HSE06 single point with band energies (8 atoms, 60 k-points, bands at 4 k-points): 65 s on 16 vCPUs (AMD EPYC).", "Our DFT code, r²SCAN single point with band energies (8 atoms, 5×5×5 k-mesh, bands at 4 k-points): 13 s on 4 vCPUs (AMD EPYC).", "Our DFT code, r²SCAN DFPT Γ-point phonons, permittivity and Born charges with their ground state (8 atoms, 80 k-points, further k-points of its own for the field's response): 46 s on 16 vCPUs (AMD EPYC).", "pydefect, finite-size charge corrections, 13 runs: 1 to 3 s each on 4 vCPUs (AMD EPYC), summing to 25 s.", "Its runs, timed or not, include those on the perfect crystal, and any on an element, but not those behind its hull of competing phases."]}}